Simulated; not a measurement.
{"formula": "Hf4Fe2In5", "space_group": "P2/m", "property": "relaxed structure and formation energy", "method": {"name": "r²SCAN", "program": "dft", "known_error": "On magnetic metals in our tests, it missed measured formation enthalpies by 0.08 eV per atom and volumes by 2% on average. Its competing phases and elements may have used any of our builds. Put on one zero, their energies agreed within 0.13 meV per atom in nine of ten, but about one magnetic run in fifty ended in another state."}, "notes": ["A learned potential took the relaxation's first steps, and DFT finished it. No distortion of lower symmetry was looked for, except any that an order of spins or orbitals brings, so the crystal may be unstable against one.", "The values with spin–orbit coupling rest on a further run, with no atom moved and the spins started along c. All the others leave it out.", "The hull is built from a list of measured and predicted phases of these elements, in the same method. Most of those were relaxed by a learned potential and then loosely by DFT, which in a few left the potential's cell as it was.", "In our tests the cohesive energies of 22 transition metals missed by 0.4 eV per atom on average, and a compound carries its elements' errors in proportion.", "The states at the Fermi level are averaged over about 0.1 eV.", "A label such as Hf1 counts that element's sites, in the structure's order.", "Our list of phases has no other structure of this formula, so none was compared.", "r²SCAN puts the magnetic metals Cr, Fe and Co too low in energy beside many of their compounds, so one that has been made can seem unstable, most of all where that element is among its competing phases. In our tests, the formation energies of CoSb, Co₂P, Zr₂Co, HfCo₂, FeGe, FeSi and Cr₃Si lay about 0.1 to 0.2 eV per atom above measured ones, but those of Pt's alloys with Cr or Fe (CrPt₃, FePt, FePt₃ and Fe₃Pt) lay about as far below.", "r²SCAN can give a metal moments that are too large, or that the real one lacks, and can choose the wrong order."], "values": {"formation_energy_eV_per_atom": -0.247, "energy_above_hull_meV_per_atom": 7, "cohesive_energy_eV_per_atom": 4.5, "band_gap_eV": 0.0, "states_at_fermi_level_per_eV_per_atom": 0.4, "unenhanced_sommerfeld_coefficient_mJ_per_K2_per_mol_of_atoms": 0.95, "density_g_per_cm3": 10.52, "volume_Å3_per_atom": 20.09, "magnetic_order": "ferromagnetic", "kind_of_order_is_decided_in_this_method": true, "net_moment_μB_per_formula_unit": 1.78, "formation_energy_with_spin_orbit_eV_per_atom": -0.252, "band_gap_with_spin_orbit_eV": 0.0, "states_at_fermi_level_with_spin_orbit_per_eV_per_atom": 0.41, "dimensions_of_bonding": 3, "is_polar": false, "nearest_neighbours_Å": {"Fe–Fe": 2.55, "Hf–Fe": 2.58, "Fe–In": 2.8, "In–In": 2.99}, "neighbours": {"Hf1": "4 Fe (2 at 2.63 and 2 at 2.66 Å), 6 In (2 at 3.15, 2 at 3.17 and 2 at 3.24 Å) and 3 Hf (2 at 3.27 and 1 at 3.29 Å)", "Hf2": "2 Fe at 2.58 Å (79° apart), 8 In at 3.05 to 3.18 Å and 2 Hf at 3.27 Å", "Fe": "1 Fe at 2.55 Å, 6 Hf (2 at 2.58, 2 at 2.63 and 2 at 2.66 Å) and 2 In at 2.80 and 2.87 Å", "In1": "6 In (2 at 2.99, 2 at 3.02 and 2 at 3.27 Å) and 4 Hf at 3.12 Å", "In2": "1 Fe at 2.87 Å, 5 In at 3.02 to 3.29 Å and 6 Hf (2 at 3.15, 2 at 3.17 and 2 at 3.24 Å)", "In3": "1 Fe at 2.80 Å, 5 In at 2.99 to 3.29 Å and 6 Hf (2 at 3.05, 2 at 3.15 and 2 at 3.18 Å)"}, "lowest_mixture_of_other_formulas": [{"formula": "Hf2In5", "space_group": "P4/mbm", "share_of_atoms": 0.424, "formation_energy_eV_per_atom": -0.251, "structure_is_from": "the Materials Project"}, {"formula": "HfIn", "space_group": "P4/mmm", "share_of_atoms": 0.303, "formation_energy_eV_per_atom": -0.257, "structure_is_by_analogy": true}, {"formula": "HfFe2", "space_group": "Fd-3m", "share_of_atoms": 0.273, "formation_energy_eV_per_atom": -0.256, "structure_is_from": "the Materials Project"}], "energy_above_that_mixture_meV_per_atom": 7}, "structure": {"cell": {"a": 7.515, "b": 3.267, "c": 9.037, "beta": 94.84}, "sites": [["Hf", "2m", 0.3009, 0, 0.5632], ["Hf", "2m", 0.3133, 0, 0.1593], ["Fe", "2n", 0.4246, 0.5, 0.3681], ["In", "1b", 0, 0.5, 0], ["In", "2n", 0.0408, 0.5, 0.3348], ["In", "2n", 0.3477, 0.5, 0.8617]], "relaxed_in": "r²SCAN", "before_relaxation": {"source": "a calculated one, made by putting other elements into a structure from the Materials Project or the Crystallography Open Database and relaxing it with the learned potential PET-OMat", "space_group": "P2/m", "cell": {"a": 7.562, "b": 3.222, "c": 9.19, "beta": 94.74}, "sites": [["Hf", "2m", 0.3062, 0, 0.5624], ["Hf", "2m", 0.3118, 0, 0.1627], ["Fe", "2n", 0.4205, 0.5, 0.3628], ["In", "1b", 0, 0.5, 0], ["In", "2n", 0.0374, 0.5, 0.3365], ["In", "2n", 0.3461, 0.5, 0.8619]]}}, "notes_on_the_results": {"notes": ["The formation energy is relative to hcp Hf, ferromagnetic bcc Fe and tetragonal In.", "The relaxed crystal is itself among the listed phases, one from OQMD."]}, "run_times": {"relaxation_and_ground_state": ["The learned potential PET-OMat, first guess at the structure, which DFT may not use (11 atoms): 10 s on 4 vCPUs (AMD EPYC).", "r²SCAN single point, 2 runs (11 atoms): 15 s (160 k-points, light settings) and 24 s (48 k-points, spin-polarised) on 4 vCPUs (AMD EPYC).", "r²SCAN single point, 27 runs: from 9 s (11 atoms, 168 k-points, spin-polarised, light settings) to 59 s (44 atoms, 40 k-points, spin-polarised, light settings) on 16 vCPUs, summing to 11 min.", "r²SCAN relaxation, 5 runs: from 18 s (11 atoms, 180 k-points, 6 steps) to 73 s (22 atoms, 200 k-points, spin-polarised, 4 steps) on 16 vCPUs (AMD EPYC), summing to 3.0 min.", "r²SCAN single point, 6 runs (22 atoms, spin-polarised, light settings): from 46 s (84 k-points) to 1.9 min (100 k-points) on 16 vCPUs (AMD EPYC), summing to 8.2 min.", "r²SCAN relaxation, 2 runs (22 atoms, 90 k-points, spin-polarised, 7 steps): 7.6 to 8.2 min each on 16 vCPUs (AMD EPYC).", "r²SCAN single point with band energies (11 atoms, 400 k-points, bands at 289 k-points, spin-polarised): 56 s on 16 vCPUs (AMD EPYC).", "r²SCAN single point with density of states (11 atoms, 108 k-points, 864-point k-mesh for the density of states, spin-polarised): 21 s on 16 vCPUs (AMD EPYC).", "r²SCAN+SOC single point with density of states (11 atoms, 108 k-points, 864-point k-mesh for the density of states): 1.9 min on 16 vCPUs (AMD EPYC).", "Together these used 11 vCPU-hours."]}}